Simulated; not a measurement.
{"formula": "SbAsTeSe2", "space_group": "R3m", "property": "refractive index and optical absorption", "method": {"name": "r²SCAN with spin–orbit coupling, by independent particles, with the shift that would give HSE06's gap without the coupling, and without excitons, local fields or phonons", "program": "dft", "known_error": "In our tests it missed 15 measured gaps of compounds of Tl, Pb or Bi by 0.4 eV on average, mostly too low, and eight refractive indices were 4% too high."}, "notes": ["Each transition is smeared by 0.1 eV, which limits how well an onset is placed.", "The remaining notes are on the crystal's structure and ground state.", "The ground state's two gaps alone don't show whether spin–orbit coupling has inverted the bands.", "Without spin–orbit coupling, a narrow gap in r²SCAN+rVV10 of a compound of Sb, Te, Hg or Tl can be too wide as well as too narrow.", "With spin–orbit coupling a gap in r²SCAN+rVV10 is usually too narrow, unless the bands are inverted, so it needn't be nearer the real one than the gap without."], "structure": {"cell": {"a": 3.994, "c": 29.117}, "sites": [["Sb", "3a", 0, 0, 0], ["As", "3a", 0, 0, 0.2115], ["Te", "3a", 0, 0, 0.8235], ["Se", "3a", 0, 0, 0.3875], ["Se", "3a", 0, 0, 0.6035]], "relaxed_in": "r²SCAN+rVV10", "starting_structure": "a calculated one, made by putting other elements into a structure from the Materials Project or the Crystallography Open Database and relaxing it with the learned potential PET-OMat"}, "values": {"refractive_index_at_long_wavelengths": 5.61, "electronic_permittivity": 31.5, "refractive_index_at_589_nm": 5.57, "refractive_index_at_589_nm_by_polarisation": {"across c": 5.21, "along c": 6.6}, "birefringence_at_long_wavelengths": 0.725, "birefringence_at_589_nm": 1.39, "abbe_number": null, "onset_of_direct_absorption_at_1_per_μm_eV": 0.6, "onset_above_band_gap_eV": 0.27, "onset_of_direct_absorption_at_10_per_μm_eV": 1.07, "direct_absorption_at_589_nm_per_μm": 73, "efficiency_of_an_ideal_solar_cell_0.5_μm_thick_by_direct_absorption_percent": 6.1}, "ground_state": {"method": "r²SCAN+rVV10", "program": "dft", "energy_above_hull_meV_per_atom": 6, "magnetic_order": "none"}, "notes_on_the_results": {"notes": ["Every transition is moved up by 0.18 eV, which without the coupling would make the least direct gap 0.48 eV, as in HSE06. The coupling narrows r²SCAN's least direct gap by 0.14 eV, to 0.16 eV, which the shift makes 0.34 eV. It narrows r²SCAN's band gap by 0.15 eV, and the same change turns the 0.48 eV in HSE06 into 0.34 eV.", "Some polarisation reaches 1 per μm at 0.58 eV, and at 0.69 eV all of them do, a spread of 0.11 eV. By axis, it is first reached at 0.58 eV across c and 0.69 eV along c.", "Up to 7 eV, the mean ε₂, smoothed, has a peak of 48 at 2.4 eV.", "Light of 589 nm lies above the direct gap, so the index there is the real part of a complex one, which we haven't tested and which can change fast with the wavelength. The mean index doesn't rise from 656 nm to 486, where it is 5.86 and 4.68, so it has no Abbe number.", "Sunlight (AM1.5G) offers 68.2 mA/cm² above the band gap of 0.34 eV, of which a film 500 nm thick on a mirror, with no reflection at its front, absorbs 63.8. With only the radiative loss of a perfect absorber with that gap, a film's efficiency would be 6.1%. That is as uncertain as the absorption near the edge.", "Without the coupling, by the same functional and shift, absorption would reach 1 per μm at 0.79 eV, which is 0.31 eV above its band gap of 0.48 eV; the spread between polarisations would be 0.12 eV; at 589 nm the absorption would be 66 per μm and the index 5.69; a film's efficiency would be 12.0%.", "Local fields would lower the index and the absorption most for light polarised perpendicular to its layers. In our tests on four layered semiconductors, that index less the one within the layers was 0.2 to 0.6 too high, so a large birefringence may be half the real one, and a small one many times too small or of the wrong sign. The shift exceeds the unshifted direct gap with the coupling, so the strength of the absorption near the edge is uncertain. The coupling could be strong enough here to have inverted the bands, which this crystal's symmetry wouldn't show. If it has, this isn't an ordinary insulator's spectrum.", "The onsets share the error of HSE06's gap. In our tests on 27 semiconductors to which it gave under 1 eV, HSE06 missed the measured gap by 0.2 eV on average."]}, "run_times": {"this_property": ["r²SCAN single point, 2 runs (5 atoms): 6 s (100 k-points) and 8 s (392 k-points) on 4 vCPUs (AMD EPYC).", "r²SCAN single point with band energies, 3 runs (5 atoms, 200 k-points): from 6 s (bands at 3 k-points) to 18 s (bands at 104 k-points) on 4 vCPUs (AMD EPYC), summing to 32 s.", "HSE06 single point with band energies, 2 runs (5 atoms, 121 k-points): 25 s (bands at 3 k-points) and 36 s (bands at 8 k-points) on 16 vCPUs (AMD EPYC).", "r²SCAN+SOC single point with band energies (5 atoms, 121 k-points, with a search for the band edges over many further k-points): 18 s on 16 vCPUs (AMD EPYC).", "r²SCAN+SOC ground state and band symmetries (5 atoms, 8×8×8 k-mesh): 31 s on 16 vCPUs (AMD EPYC).", "r²SCAN+SOC single point with independent-particle optics (5 atoms, 256 k-points, 16,384-point k-mesh for the optics, 50 empty bands): 12 min on 32 vCPUs (AMD EPYC).", "r²SCAN single point with independent-particle optics (5 atoms, 256 k-points, 16,384-point k-mesh for the optics, 25 empty bands): 3.0 min on 16 vCPUs (AMD EPYC).", "r²SCAN single point with independent-particle optics (5 atoms, 338 k-points, 25 empty bands): 58 min on 4 vCPUs (AMD EPYC).", "Together these used 12 vCPU-hours."]}}